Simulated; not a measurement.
{"formula": "HfNb3C4", "space_group": "Cmmm", "property": "Bader charges", "method": {"name": "r²SCAN, with Bader's analysis of the density", "program": "our DFT code", "known_error": "In our tests on over 100 crystals, our DFT code's and VASP's mean charges of an element differed by 0.01 e in the median, and by about 0.3 e at most, in perchlorates, where our DFT code's match a calculation with all the electrons."}, "notes": ["A Bader charge is not an oxidation state: in a salt it's usually smaller, and in an alloy it also counts how the atoms share the space.", "Our own script averages the atoms' charges, and gives any maximum of the density on a bond between two like atoms of a non-metal or metalloid to those atoms.", "Electrons between the atoms, as in an electride, count as an atom's unless the density has a maximum there.", "The values leave out spin–orbit coupling."], "structure": {"cell": {"a": 6.396, "b": 9.024, "c": 3.194}, "sites": [["Hf", "2a", 0, 0, 0], ["Nb", "2b", 0.5, 0, 0], ["Nb", "4f", 0.25, 0.25, 0.5], ["C", "4h", 0.2541, 0, 0.5], ["C", "4i", 0, 0.2522, 0]], "relaxed_in": "r²SCAN", "starting_structure": "a calculated one from the Alexandria database"}, "values": {"mean_charges_e": {"Hf": 2.03, "Nb": 1.86, "C": -1.9}, "mean_basin_volumes_Å3": {"Hf": 10.7, "Nb": 11.0, "C": 12.1}}, "ground_state": {"method": "r²SCAN", "program": "our DFT code", "energy_above_hull_meV_per_atom": 2, "magnetic_order": "none"}, "run_times": {"this_property": ["Our DFT code, r²SCAN single point with Bader charges (8 atoms, 960 k-points): 28 s on 4 vCPUs (AMD EPYC)."]}}